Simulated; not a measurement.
{"title": "Selective deposition: the packing of a layer of SiMe(NMe₂)₃ [tris(dimethylamino)(methyl)silane] on amorphous SiO₂ with 4.1 OH per nm²", "series": [{"series": "Selective deposition: a layer of SiMe(NMe₂)₃ [tris(dimethylamino)(methyl)silane] on each surface", "what_changes": "the surface"}, {"series": "Selective deposition: a layer of each inhibitor on amorphous SiO₂ with 4.1 OH per nm²", "what_changes": "the inhibitor"}], "layer": "a layer of SiC₅H₁₅N₂ from SiMe(NMe₂)₃, held by Si–O bonds, in place of some of the face's H", "equation": "SiMe(NMe₂)₃ + H* → SiC₅H₁₅N₂* + C₂H₇N", "notation": "A star marks what is bound to the surface.", "method": {"slab": "The slab was cut from a glass that the learned potential PET-MAD-S 1.6 quenched from the melt, and that r²SCAN+rVV10 relaxed to zero stress. Its lower part is held, and the cut bonds there are capped with H or OH. That potential chose which silanols to condense, and annealed the top, and r²SCAN+rVV10 then chose among several forms. For this record DFT relaxed all but the 34 held atoms of the slab's 101 (Si₂₉H₁₂O₆₀), in a periodic cell of 12.05 by 12.04 Å at 91° (1.45 nm²) that is 27.5 Å high.", "dft": "Plane-wave PAW DFT, with a cutoff of 540 eV (around which the plane waves fade out), the Γ point alone, Gaussian smearing of 0.01 eV and a dipole correction. Each gas is one molecule in a box, at the same cutoff. Structures were converged on r²SCAN+rVV10's own forces, nearly always to 0.04 eV/Å, and to 0.1 unless a doubt says otherwise, by our optimiser, in which a learned potential only chooses the next point. Each energy is then a single point with a search for lower electronic states, magnetic ones included. The values in HSE06-D3(BJ), optB88-vdW, rev-vdW-DF2 and ωB97M-V are such single points on r²SCAN+rVV10's structures, and not those methods' own minima or saddles.", "form": "Its form is the product of a first reaction on the clean face: exchange of its NMe₂ with the face's O–H. Our rule on r²SCAN+rVV10's rates picked it as the likeliest to last, of the forms that were calculated.", "search": "Molecules were added one at a time, from 261 starts in all, which the potential PET-MAD (PET-MAD-S 1.6, learned from r²SCAN without spin), with D3(BJ) added, relaxed and ranked. In that search each took the lowest site that was left, and the earlier ones kept theirs, though DFT may have preferred other sites at each coverage. The best were also annealed from 450 K with a second learned potential. At each listed coverage DFT took a few steps from the best few of each search, and relaxed the lowest. A lower packing may exist.", "lower_forms": "In r²SCAN+rVV10, the search for a precursor's reactions on this layer found the cell with 2 molecules 0.10 eV lower. DFT relaxed each such form, in which molecules or protons have moved. The energies below are the lowest forms', but the structures, their other properties and the run times are the first search's."}, "known_errors": ["This method's transition states missed our check against measurements: r²SCAN+rVV10 put 18 of 19, mostly of small molecules on silicon and metals, lower against the gas than experiments do, and was off by 0.38 eV on average (76% of their mean size, or 3.7 decades in a rate at 250 °C), and rev-vdW-DF2 by 0.30 eV (59%). A second check judged r²SCAN+rVV10's mean errors by pass marks that we fixed beforehand. Its measurements are mostly of small molecules, and its desorptions mostly of weakly bound ones, near 200 K. The 55 free-energy barriers to desorption from metals were 22% off, mostly too high, which passes, but is no better than guessing one value for all (rev-vdW-DF2 was 30% off, mostly too low, and misses). Without Au and Ag r²SCAN+rVV10's error is 32%, which would miss. The 31 on bare oxides and graphite were 18% off, which passes (rev-vdW-DF2 was 29% off, and misses). The 20 prefactors of desorption were 1.5 decades off, mostly too high, which only just passes, but is no better than guessing one value for all. The 16 free-energy barriers to a first reaction on metals were 26% off, mostly too low, which misses (rev-vdW-DF2 was 26% off, mostly too low, and misses). The 14 free-energy barriers to a layer's decomposition on metals were 51% off, mostly too high, which misses, and is no better than guessing one value for all (rev-vdW-DF2 was 50% off, and misses). The worst was four times too high, in a perfect layer that left its fragments no free site, and 3 more layers gave no value. The 10 chances that a precursor reacts at a collision were 4.2 decades off, too high in 8, which misses, and is no better than guessing one value for all (rev-vdW-DF2 was 4.0 decades off, too high in 8, and misses). About half of those references are our estimates from the dose that saturates a face, whereas the calculation is for its best site. The 12 chances that H₂ or CH₄ reacts at a collision with a metal were 1.6 decades off, too high in 12, which passes (rev-vdW-DF2 was 1.0 decades off, too high in 10, and passes). The 43 full layers' densities were 27% off, which misses. On metals the outcome was right for 42 of 43 molecules that react on heating, and 18 of 27 that leave whole, which misses. Another 5 of its slowest cases hadn't ended. No rate was checked for a precursor of Mo, Ru or Hf, on a native oxide, or for any precursor on a layer.", "Of 30 random early layers that were searched again, twice as hard and from another seed, 28 (nine on conductors) were compared in r²SCAN+rVV10, as the other two had since been given another form. The full layer's count changed in 10 (36%), by one molecule in seven and by two in three, so its density is rough. At the same coverage the mean energy of adding moved by 0.05 eV on average (4% of its mean size), either way. The first molecule's moved by over 0.1 eV in five, and by 0.69 eV (32%) at most.", "This is one patch of 1.5 nm² of one glass, whose sites differ from each other and from other patches'. It has strained small rings, and hollows about 5 Å deep.", "Every molecule takes one form, that of the first on the clean face, and counts only if it lies about as close to the face as that. Later reactions, such as further bonds to the face or cross-links, are left out, as are the barriers to adding each molecule. The cell holds a whole number of molecules, so the density comes in steps of 0.69 per nm². A real layer has disorder and gaps that so small a cell can't show.", "Energies are electronic ones, extrapolated to no smearing, with no zero-point, thermal or entropy terms and no spin–orbit coupling. They hold for this slab and coverage, and the slab's size wasn't varied for this case.", "These are calculated steps on ideal slabs, and no forecast of whether or where a film grows, even where the methods agree. A rule that we built on such steps called 22 of 50 published cases of selective deposition rightly (44%), where always saying “no selectivity” gets 25.", "The SiO₂ slab isn't in its lowest form. The values here count from the slab as it was prepared, unless they say otherwise."], "coverages": {"about": "An energy of adding is the equation's, for each molecule that was added since the row before, and is negative where that is favourable. Heights are those of each molecule's top atom above the clean face's four highest heavy atoms. The hidden share and the widest opening (a circle's diameter) are of the molecules' van der Waals spheres, seen from straight above. The spacing is the mean distance to the nearest molecule's foot. Charges are Bader's, for each molecule's largest fragment. All but the energies are r²SCAN+rVV10's.", "in_order": [{"molecules": 0, "per_nm2": 0.0, "protons_on_the_face": {"O–H": 6}, "dipole_e_Å": -0.49, "levels_from_the_vacuum_eV": {"highest_filled": -8.16, "lowest_empty": -1.93}}, {"molecules": 1, "per_nm2": 0.7, "energy_of_adding_eV": {"r²SCAN+rVV10": -1.49, "rev-vdW-DF2": -1.37, "optB88-vdW": -1.59, "HSE06-D3(BJ)": -1.5, "ωB97M-V": -1.46}, "bonds_to_the_face": {"Si–O": {"for_each_molecule": 1.0, "mean_Å": 1.64}}, "hydrogen_bonds": {"the face's O–H to its N": {"for_each_molecule": 1.0, "mean_Å": 1.73}}, "heights_Å": [3.5], "spacing_Å": 12.0, "hidden_share": 0.31, "widest_opening_Å": 8.6, "charge_e": 0.95, "protons_on_the_face": {"O–H": 5}, "dipole_e_Å": -0.13, "levels_from_the_vacuum_eV": {"highest_filled": -5.49, "lowest_empty": -1.46}}, {"molecules": 2, "per_nm2": 1.4, "is": "the full layer", "bonds_to_the_face": {"Si–O": {"for_each_molecule": 1.0, "mean_Å": 1.65}}, "hydrogen_bonds": {"the face's O–H to its N": {"for_each_molecule": 0.5, "mean_Å": 1.71}}, "heights_Å": [3.5, 4.4], "spacing_Å": 7.6, "hidden_share": 0.59, "widest_opening_Å": 4.5, "charge_e": 0.91, "protons_on_the_face": {"O–H": 4}, "dipole_e_Å": 0.08, "levels_from_the_vacuum_eV": {"highest_filled": -4.87, "lowest_empty": -1.19}}, {"molecules": 3, "per_nm2": 2.1, "is": "one more than the full layer", "energy_of_adding": "In r²SCAN+rVV10 it's -0.68 eV between the first search's packings, and -0.58 between the lowest forms found. What lowered one of the two cells may lower the other too, so it probably lies between those.", "bonds_to_the_face": {"Si–O": {"for_each_molecule": 1.0, "mean_Å": 1.67}}, "heights_Å": [4.0, 4.2, 4.6], "spacing_Å": 5.2, "hidden_share": 0.85, "widest_opening_Å": 3.3, "charge_e": 0.87, "protons_on_the_face": {"O–H": 3}, "dipole_e_Å": 0.06, "levels_from_the_vacuum_eV": {"highest_filled": -4.81, "lowest_empty": -1.21}}]}, "full_layer": {"criterion": "By our own criterion the layer is full once further molecules would each gain over 0.7 eV less than the first, on average. That includes 0.2 eV, as its first molecule lies deeper than in the separate calculation on the clean face. The rest is the least limit that we use.", "molecules": 2, "per_nm2": 1.4, "count_by_each_method_among_the_listed_coverages": {"r²SCAN+rVV10": 2, "rev-vdW-DF2": 2, "optB88-vdW": 2, "HSE06-D3(BJ)": 2, "ωB97M-V": 3}}, "values": [{"quantity": "the energy of adding the first molecule", "eV": {"r²SCAN+rVV10": -1.49, "rev-vdW-DF2": -1.37, "optB88-vdW": -1.59, "HSE06-D3(BJ)": -1.5, "ωB97M-V": -1.46}, "agreement": "The slab's 5 methods with dispersion agree on the sign, and span 0.22 eV, or 15% of r²SCAN+rVV10's value."}, {"quantity": "the mean energy of adding a molecule, up to the full layer", "eV": {"r²SCAN+rVV10": -1.4, "rev-vdW-DF2": -1.27, "optB88-vdW": -1.53, "HSE06-D3(BJ)": -1.42, "ωB97M-V": -1.4}, "agreement": "The slab's 5 methods with dispersion agree on the sign, and span 0.26 eV, or 19% of r²SCAN+rVV10's value."}], "structure": {"about": "The full layer as r²SCAN+rVV10 relaxed it, in Å, without the hydrogens on carbon. The vacuum lies along +z.", "cell_in_the_plane": [[12.05, 0.0], [-0.18, 12.04]], "molecules": ["Si 12.19 1.42 17.00; C 11.88 0.27 18.42; C 14.33 2.31 15.53; N 13.81 1.37 16.51; C 14.87 0.74 17.27; C 10.36 3.35 17.71; N 11.76 3.08 17.39; C 12.65 3.70 18.38", "Si 6.16 6.11 16.82; C 6.34 7.90 17.29; C 3.46 6.13 16.68; N 4.70 5.72 16.04; C 4.57 5.56 14.60; C 7.21 5.44 19.29; N 6.27 5.15 18.23; C 5.57 3.90 18.43"], "atoms_of_the_face_that_they_are_bonded_to": "O 11.15 1.01 15.81; O 7.36 5.74 15.72"}, "run_times": ["search for a layer's packing with the learned potential PET-MAD and D3(BJ), 4 runs (124 to 193 atoms): 524 to 830 s each on 32 vCPUs (AMD EPYC).", "r²SCAN+rVV10 relaxation, with the learned potential PET-MAD choosing the steps, 3 runs (101 to 123 atoms): 23 to 97 s each on 16 vCPUs (AMD EPYC, Intel Xeon).", "r²SCAN+rVV10 single point, with a search for lower electronic states, 6 runs (101 to 167 atoms): 49 to 208 s each on 16 vCPUs (AMD EPYC, Intel Xeon).", "anneals by molecular dynamics, and relaxations with a learned potential, and not DFT, 3 runs (123 to 167 atoms): 74 to 127 s each on one shared H100.", "r²SCAN+rVV10 start of a relaxation, with the learned potential PET-MAD choosing the steps, 15 runs (123 to 167 atoms): 36 to 166 s each on 16 vCPUs (AMD EPYC, Intel Xeon).", "r²SCAN+rVV10 relaxation of a molecule in the DFT code, with the learned potential PET-MAD choosing the steps (32 atoms): 31 s on 16 vCPUs (AMD EPYC).", "r²SCAN+rVV10 single point of a molecule in the DFT code, with a search for lower electronic states (32 atoms): 33 s on 16 vCPUs (AMD EPYC).", "r²SCAN+rVV10 relaxation of a molecule in the DFT code, with the learned potential PET-MAD choosing the steps (10 atoms): 29 s on 8 vCPUs (AMD EPYC).", "r²SCAN+rVV10 single point of a molecule in the DFT code, with a search for lower electronic states (10 atoms): 27 s on 8 vCPUs (AMD EPYC).", "search for a layer's weakest molecule with the learned potential PET-MAD and D3(BJ) (147 atoms): 57 s on 16 vCPUs (AMD EPYC).", "rev-vdW-DF2 single point, with a search for lower electronic states, 5 runs (101 to 167 atoms): 35 to 101 s each on 16 vCPUs (AMD EPYC, Intel Xeon).", "optB88-vdW single point, with a search for lower electronic states, 5 runs (101 to 167 atoms): 28 to 155 s each on 16 vCPUs (AMD EPYC, Intel Xeon).", "HSE06-D3(BJ) single point, with a search for lower electronic states (101 atoms): 16 s on one H200.", "ωB97M-V single point, with a search for lower electronic states (101 atoms): 29 s on one H200.", "HSE06-D3(BJ) single point, with a search for lower electronic states, 4 runs (123 to 167 atoms): 173 to 551 s each on 16 vCPUs (AMD EPYC, Intel Xeon).", "ωB97M-V single point, with a search for lower electronic states, 4 runs (123 to 167 atoms): 449 to 1,182 s each on 16 vCPUs (AMD EPYC, Intel Xeon).", "rev-vdW-DF2 single point of a molecule in the DFT code, with a search for lower electronic states (32 atoms): 23 s on 16 vCPUs (AMD EPYC).", "optB88-vdW single point of a molecule in the DFT code, with a search for lower electronic states (32 atoms): 70 s on 16 vCPUs (Intel Xeon).", "HSE06-D3(BJ) single point of a molecule in the DFT code, with a search for lower electronic states (32 atoms): 43 s on 16 vCPUs (AMD EPYC).", "ωB97M-V single point of a molecule in the DFT code, with a search for lower electronic states (32 atoms): 308 s on 16 vCPUs (Intel Xeon).", "rev-vdW-DF2 single point of a molecule in the DFT code, with a search for lower electronic states (10 atoms): 20 s on 8 vCPUs (AMD EPYC).", "optB88-vdW single point of a molecule in the DFT code, with a search for lower electronic states (10 atoms): 21 s on 8 vCPUs (AMD EPYC).", "HSE06-D3(BJ) single point of a molecule in the DFT code, with a search for lower electronic states (10 atoms): 24 s on 8 vCPUs (AMD EPYC).", "ωB97M-V single point of a molecule in the DFT code, with a search for lower electronic states (10 atoms): 56 s on 8 vCPUs (AMD EPYC)."]}